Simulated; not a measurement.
{"title": "A matched pair for the selective deposition of Ru: RuO₄, with pyridine as the inhibitor, on Ru(0001) and on SiOCH", "precursor": "RuO₄ [ruthenium tetroxide]", "inhibitor": "pyridine", "co-reactant": "H₂ [hydrogen]", "series": ["Selective deposition: each precursor, after pyridine, on two surfaces. The first is bare Ru(0001), and the second is methylated amorphous SiO₂ (a model of SiOCH), with 2.8 Si–CH₃ and 1.4 OH per nm²", "Selective deposition: RuO₄ [ruthenium tetroxide], after each inhibitor, on two surfaces. The first is bare Ru(0001), and the second is methylated amorphous SiO₂ (a model of SiOCH), with 2.8 Si–CH₃ and 1.4 OH per nm²"], "method": "Plane-wave PAW DFT, on periodic slabs. Learned potentials quenched any glass and proposed the poses and paths, and r²SCAN+rVV10 refined the lowest, so it gives the structures, bond lengths and charges. The other functionals' energies are single points on those structures, with hybrids only where the slab has a gap. A lower pose or path may exist, and only a few sorts of first reaction were searched. On a layer those were up to three sorts at what is left of the surface, and one attack on the inhibitor.", "known_errors": "Such calculations failed our test of whether they predict a measured selectivity. A kinetic rule, which we fixed beforehand, turned their energies into a call of growth on one surface, on the other, or with no selectivity. It was right for 22 of 50 published cases (44%), where always saying “no selectivity” is right for 25. Of the 25 selective cases it got 6 and had 3 backwards, and it called 9 of the other 25 selective. Where all the functionals agreed it was right for 19 of 38. On 24 further cases it got 11, as does that same guess. This tests the slabs, the energies and that rule together, and says nothing of any one energy's accuracy. The simpler comparisons of rates that are given here weren't tested themselves, and neither they nor the methods' agreement should be read as a forecast of whether or where a film grows. Each surface is one small, ideal patch, which is taken to stay as it is. A rate is that of the most reactive site that was found, however scarce, so a face with few such sites can seem as reactive as one with many. Steps, grain boundaries, dirt, later reactions, the precursor's decomposition in the gas and the growth of nuclei are left out, so a ratio of first steps' rates isn't a film's selectivity. This method's transition states missed our check against measurements: r²SCAN+rVV10 put 18 of 19, mostly of small molecules on silicon and metals, lower against the gas than experiments do, and was off by 0.38 eV on average (76% of their mean size, or 3.7 decades in a rate at 250 °C), and rev-vdW-DF2 by 0.30 eV (59%). A second check judged r²SCAN+rVV10's mean errors by pass marks that we fixed beforehand. Its measurements are mostly of small molecules, and its desorptions mostly of weakly bound ones, near 200 K. The 55 free-energy barriers to desorption from metals were 22% off, mostly too high, which passes, but is no better than guessing one value for all (rev-vdW-DF2 was 30% off, mostly too low, and misses). Without Au and Ag r²SCAN+rVV10's error is 32%, which would miss. The 31 on bare oxides and graphite were 18% off, which passes (rev-vdW-DF2 was 29% off, and misses). The 20 prefactors of desorption were 1.5 decades off, mostly too high, which only just passes, but is no better than guessing one value for all. The 16 free-energy barriers to a first reaction on metals were 26% off, mostly too low, which misses (rev-vdW-DF2 was 26% off, mostly too low, and misses). The 14 free-energy barriers to a layer's decomposition on metals were 51% off, mostly too high, which misses, and is no better than guessing one value for all (rev-vdW-DF2 was 50% off, and misses). The worst was four times too high, in a perfect layer that left its fragments no free site, and 3 more layers gave no value. The 10 chances that a precursor reacts at a collision were 4.2 decades off, too high in 8, which misses, and is no better than guessing one value for all (rev-vdW-DF2 was 4.0 decades off, too high in 8, and misses). About half of those references are our estimates from the dose that saturates a face, whereas the calculation is for its best site. The 12 chances that H₂ or CH₄ reacts at a collision with a metal were 1.6 decades off, too high in 12, which passes (rev-vdW-DF2 was 1.0 decades off, too high in 10, and passes). The 43 full layers' densities were 27% off, which misses. On metals the outcome was right for 42 of 43 molecules that react on heating, and 18 of 27 that leave whole, which misses. Another 5 of its slowest cases hadn't ended. No rate was checked for a precursor of Mo, Ru or Hf, on a native oxide, or for any precursor on a layer. The SiOCH slab may not be in its lowest form. ", "definitions": "Energies are electronic ones, in eV, with no zero-point term. A binding energy, a top and a reaction energy count from the surface and the molecule apart, and are negative where they lie lower. A reaction's top is its highest saddle, or what stands in for one, and its products may lie higher still. Its barrier is that top above the whole molecule's bound state, as it's given. No barrier was searched between that state and the gas or a path's start, so the desorption barrier is taken as the binding's size. A reaction's values are those of the site where its path was followed, and its product may lie lower at another. A table of the fastest reaction's rates takes each method's own fastest at each temperature. But on a layer each reaction's way in from the gas was followed too, and gives the top where it's the harder step. A layer's loss counts from the intact layer, with any co-reactant apart. It's that of one of the better-held molecules, so a weaker one may go sooner, and the last ones later. A method that has no value for it is given r²SCAN+rVV10's in the fates. Those and the uptakes are a freshly dosed layer's, before any co-reactant. A star marks what is bound to the surface, and ·H a molecule or ligand that has taken up a hydrogen.", "rates": {"about": "Rates are by transition-state theory, from each named method's energies on r²SCAN+rVV10's structures, with a value for each temperature. The spread is the range of the methods' logarithms. rev-vdW-DF2 and optB88-vdW are close kin, so their agreement shows little. Gases are ideal, with their translation, rigid rotation, symmetry number and spin. Calculated vibrations are r²SCAN+rVV10's harmonic ones, of the whole molecule and of the surface's light atoms that it engages. A small imaginary one counts as real, and any under 50 cm⁻¹ is raised to that. Vibrations from the clean face are r²SCAN+rVV10's harmonic ones for the same sort of state without the inhibitor, so they leave out any entropy that crowding takes. Estimated vibrations come from a rule of ours, which turns a gas's rigid motions into soft vibrations and is fitted to calculated ones, so their prefactors are only typical ones. On 919 calculated states, most of them outside that fit, it misses the free energy's thermal part by 12% on average (about 13-fold in a rate at 280 °C), and by far more with bulky ligands, so it's shifted to match a like calculated state where there is one. Every site is taken to cover 0.2 nm², to match the calculated one, to ignore its neighbours and to trap each molecule that strikes it while it's empty. Desorption follows from that by detailed balance. “At once” marks a constant over kT/h, about 10¹³ s⁻¹, where this theory fails and no spread is given. A reaction's rate is how fast an unreacted site is converted for good, if that were its only reaction. A product can fall back until its by-product leaves, or until a further step uses it up, which is assumed to take a second. Only the time that a site spends unreacted is counted, unless a reaction's note says otherwise, so a rate can exceed that step's. A layer's group that leaves as a molecule counts as lost only once it's in the gas. An H atom that splits off an arriving molecule on a metal is assumed not to return. The rate includes the wait for a molecule, so it can't exceed the collisions, and methods that all reach that limit may still differ on the barrier. Tunnelling, other conformers and a weakly bound molecule's free gliding are left out, so the spread isn't the whole error. These are single steps on an ideal face, and not rates of growth.", "celsius": [150, 250, 350], "pressures_Pa": {"precursor": 10, "inhibitor": 100, "co-reactant": 100}}, "surfaces": {"Ru(0001)": {"is": "bare Ru(0001)", "work_function_eV": {"r²SCAN+rVV10": 5.15}}, "SiOCH": {"is": "methylated amorphous SiO₂ (a model of SiOCH), with 2.8 Si–CH₃ and 1.4 OH per nm²", "note": "This is one patch of 1.5 nm² of one glass, whose sites differ from each other and from other patches'. It has strained small rings, and hollows about 5 Å deep. Its methyls are all on top, where a real low-k film also has them inside, and often pores.", "slab's_band_edges_from_the_vacuum_eV": {"r²SCAN+rVV10": {"highest_filled": -7.73, "lowest_empty": -1.43}, "HSE06-D3(BJ)": {"highest_filled": -8.57, "lowest_empty": -1.24}}}}, "precursor_on_the_clean_surfaces": {"Ru(0001)": {"cell": "1.01 nm², 64 atoms before the gas, 3×3 k-points and 540 eV", "doubts": ["Some of these results are doubtful; see the notes after them."], "whole_molecule": {"held_by": "9 bonds between its O and the face's Ru and 1 bond between its Ru and the face's Ru", "shortest_distances_Å": {"its O to the face's Ru": 2.13, "its Ru to the face's Ru": 2.78}, "its_most_stretched_bond": "Ru–O, by 17%", "bader_charge_of_the_bound_molecule_e": -1.9, "binding_energy_eV": {"r²SCAN+rVV10": -4.76, "rev-vdW-DF2": -4.09, "optB88-vdW": -4.15, "spread": "0.67 eV (14%)"}, "vibrations": "calculated", "desorption": {"log10_prefactor_per_second_at_250_C": 16.8, "log10_rate_constant_per_second": {"r²SCAN+rVV10": [-39.2, -28.5, -21.2], "rev-vdW-DF2": [-31.1, -21.9, -15.7], "optB88-vdW": [-31.9, -22.5, -16.2], "spread": [8.1, 6.6, 5.5]}}}, "fastest_reaction_by_r²SCAN+rVV10_at_250_C": {"equation": "RuO₄ → RuO₃* + O*", "doubts": ["Some of these results are doubtful; see the notes after them."], "sort": "scission of its Ru–O bond", "lengths_at_its_top_Å": {"Ru–O, parting": 2.31}, "bader_charge_of_the_gas's_atoms_at_its_end_e": -2.4, "reaction_energy_eV": {"r²SCAN+rVV10": -5.64, "rev-vdW-DF2": -4.83, "optB88-vdW": -4.86, "spread": "0.81 eV (14%)"}, "vibrations": "calculated", "notes_on_the_results": {"doubts": ["One of its bonds parts where no saddle was located, so its saddle is that of another stage.", "Its reaction energy is that of a lower form of the product, to which no way was calculated."]}}, "notes_on_the_results": {"doubts": ["The search for poses also met a reacted state (RuO₄ → RuO₂* + O* + O*) at about -6.7 eV in r²SCAN+rVV10, below the bound molecule and every product on the surface that is given. No path to it is given, so the molecule may be held more firmly than these values and rates suggest.", "One of its paths starts from a minimum at about -5.3 eV in r²SCAN+rVV10, which lies below the bound molecule but wasn't counted as whole. A molecule that settles there is held more firmly, and may face higher barriers, than is given."]}}, "SiOCH": {"cell": "1.45 nm², 109 atoms before the gas, 1×1 k-points and 540 eV", "doubts": ["Some of these results are doubtful; see the notes after them."], "whole_molecule": {"held_by": "1 hydrogen bond between its O and the face's H", "shortest_distances_Å": {"its O to the face's H": 2.04}, "bader_charge_of_the_bound_molecule_e": -0.03, "binding_energy_eV": {"r²SCAN+rVV10": -0.6, "rev-vdW-DF2": -0.48, "optB88-vdW": -0.69, "HSE06-D3(BJ)": -0.7, "ωB97M-V": -0.58, "spread": "0.22 eV (37%)"}, "vibrations": "calculated", "desorption": {"log10_prefactor_per_second_at_250_C": 15.4, "log10_rate_constant_per_second": {"r²SCAN+rVV10": [9.5, 10.7, 11.4], "rev-vdW-DF2": [11.0, 11.9, 12.5], "optB88-vdW": [8.5, 9.8, 10.7], "HSE06-D3(BJ)": [8.4, 9.8, 10.6], "ωB97M-V": [9.8, 10.9, 11.6], "spread": [2.6, 2.1, 1.9]}}}, "fastest_reaction_by_r²SCAN+rVV10_at_250_C": {"equation": "C–H* + RuO₄ → C–(RuO₄·H)*", "doubts": ["Some of these results are doubtful; see the notes after them."], "sort": "addition of the face's C–H to two of its oxo ligands", "lengths_at_its_top_Å": {"C–H, parting": 1.49, "H–O, forming": 1.12, "O–C, forming": 2.27}, "bader_charge_of_the_gas's_atoms_at_its_end_e": -1.21, "reaction_energy_eV": {"r²SCAN+rVV10": -1.36, "rev-vdW-DF2": -1.07, "optB88-vdW": -1.23, "HSE06-D3(BJ)": -2.16, "ωB97M-V": -2.54, "spread": "1.47 eV (108%)"}, "vibrations": "calculated", "log10_prefactor_per_second_at_250_C": 11.5, "notes_on_the_results": {"doubts": ["Its reaction energy is that of a lower form of the product, to which no way was calculated."]}}, "other_reactions": [{"equation": "O–H* + RuO₄ → O–RuO₃(OH)*", "r²SCAN+rVV10": {"reaction_energy_eV": 0.54}, "notes_on_the_results": {"doubts": ["At 250 °C its product mostly falls back."]}}], "notes_on_the_results": {"doubts": ["The search for poses also met a reacted state at about -1.7 eV in r²SCAN+rVV10, below the bound molecule and every product on the surface that is given. No path to it is given, so the molecule may be held more firmly than these values and rates suggest."]}}}, "inhibitor_on_the_clean_surfaces": {"Ru(0001)": {"cell": "1.01 nm², 64 atoms before the gas, 3×3 k-points and 510 eV", "whole_molecule": {"held_by": "1 bond between its N and the face's Ru and 4 bonds between its C and the face's Ru", "shortest_distances_Å": {"its N to the face's Ru": 2.08, "its C to the face's Ru": 2.15}, "its_most_stretched_bond": "C–N, by 4%", "bader_charge_of_the_bound_molecule_e": -0.53, "binding_energy_eV": {"r²SCAN+rVV10": -2.79, "rev-vdW-DF2": -2.39, "optB88-vdW": -2.14, "spread": "0.65 eV (23%)"}, "vibrations": "calculated", "desorption": {"log10_prefactor_per_second_at_250_C": 17.9, "log10_rate_constant_per_second": {"r²SCAN+rVV10": [-15.4, -9.0, -4.7], "rev-vdW-DF2": [-10.6, -5.1, -1.4], "optB88-vdW": [-7.6, -2.7, 0.6], "spread": [7.8, 6.3, 5.3]}}}, "fastest_reaction_by_r²SCAN+rVV10_at_250_C": {"equation": "pyridine → C₅H₄N* + H*, by C–H scission", "doubts": ["Some of these results are doubtful; see the notes after them."], "sort": "scission of one of its C–H bonds", "lengths_at_its_top_Å": {"C–H, parting": 1.62}, "bader_charge_of_the_gas's_atoms_at_its_end_e": -0.96, "reaction_energy_eV": {"r²SCAN+rVV10": -2.65, "rev-vdW-DF2": -2.24, "optB88-vdW": -1.93, "spread": "0.72 eV (27%)"}, "vibrations": "calculated", "log10_prefactor_per_second_at_250_C": 12.8, "notes_on_the_results": {"doubts": ["By r²SCAN+rVV10 at 250 °C its H could return within a second, so its rate holds only if that H is carried off."]}}}, "SiOCH": {"cell": "1.45 nm², 109 atoms before the gas, 1×1 k-points and 540 eV", "whole_molecule": {"held_by": "1 hydrogen bond between its N and the face's H", "shortest_distances_Å": {"its N to the face's H": 1.63}, "bader_charge_of_the_bound_molecule_e": 0.08, "binding_energy_eV": {"r²SCAN+rVV10": -0.84, "rev-vdW-DF2": -0.81, "optB88-vdW": -0.98, "HSE06-D3(BJ)": -0.92, "ωB97M-V": -0.82, "spread": "0.17 eV (20%)"}, "vibrations": "calculated", "desorption": {"log10_prefactor_per_second_at_250_C": 16.6, "log10_rate_constant_per_second": {"r²SCAN+rVV10": [7.7, 9.4, 10.6], "rev-vdW-DF2": [8.1, 9.7, 10.8], "optB88-vdW": [6.1, 8.1, 9.4], "HSE06-D3(BJ)": [6.7, 8.6, 9.9], "ωB97M-V": [8.0, 9.6, 10.7], "spread": [2.0, 1.6, 1.4]}}}, "reactions": "None was found, of the sorts that are searched."}}, "inhibitor_layers": {"Ru(0001)": {"form": "a layer of C₅H₄N from pyridine, held by C–Ru and N–Ru bonds (pyridine → C₅H₄N* + ½ H₂)", "molecules_in_the_cell": 8, "molecules_per_nm2": 5.1, "height_Å": 5.2, "bonds_to_the_face": {"N–Ru": {"for_each_molecule": 1.2, "mean_Å": 2.16}, "C–Ru": {"for_each_molecule": 1.4, "mean_Å": 2.13}}, "share_of_the_face_hidden_from_above": 0.98, "widest_opening_from_above_Å": 0.4, "widest_opening_with_one_missing_Å": 1.7, "energy_of_adding_the_first_eV": {"r²SCAN+rVV10": -1.98, "rev-vdW-DF2": -1.7, "optB88-vdW": -1.46, "spread": "0.52 eV (26%)"}}, "SiOCH": {"no_layer": "No layer was built, since by r²SCAN+rVV10 the whole molecule leaves within a second even at 100 °C, and no reaction that was found would leave a lasting product within an hour at 1 kPa and up to 400 °C."}}, "precursor_on_a_full_layer": {"Ru(0001)": {"cell": "1.57 nm², with 180 atoms in the slab and its layer, 2×2 k-points and a cutoff of 540 eV", "doubts": ["Some of these results are doubtful; see the notes after them."], "whole_molecule": {"held_by": "the charge that it has traded with the surface, with no bond or hydrogen bond, going by distances", "shortest_distances_Å": {"its O to an inhibitor's H": 2.15}, "height_of_its_Ru_above_the_undisturbed_layer's_highest_heavy_atom_Å": 2.6, "bader_charge_of_the_bound_molecule_e": -0.78, "binding_energy_eV": {"r²SCAN+rVV10": -1.54, "rev-vdW-DF2": -1.37, "optB88-vdW": -1.54, "spread": "0.17 eV (11%)"}, "vibrations": "estimated", "desorption": {"log10_prefactor_per_second_at_250_C": 15.4, "log10_rate_constant_per_second": {"r²SCAN+rVV10": [-1.6, 1.7, 3.9], "rev-vdW-DF2": [0.5, 3.3, 5.3], "optB88-vdW": [-1.6, 1.6, 3.8], "spread": [2.1, 1.7, 1.5]}}}, "fastest_reaction_by_r²SCAN+rVV10_at_250_C": {"equation": "[C₅H₃N]H* + RuO₄ → [C₅H₃N]ORuO₂(OH)*, where the inhibitor's group is in square brackets", "sort": "an attack at a C–H bond of the inhibitor's, whose carbon is bonded to C", "lengths_at_its_top_Å": {"C–H, parting": 1.1, "H–O, forming": 1.91, "C–O, forming": 1.69}, "reaction_energy_eV": {"r²SCAN+rVV10": -2.49, "rev-vdW-DF2": -2.02, "optB88-vdW": -2.19, "spread": "0.47 eV (19%)"}, "vibrations": "estimated", "log10_prefactor_per_second_at_250_C": 10.9}, "note_on_the_rates": "They take the molecule to wait as the bound ion, whose coverage isn't known. An empty site's rate, which is an upper limit, has a log10 of 4.2 at 250 °C in r²SCAN+rVV10.", "notes_on_the_results": {"doubts": ["The whole precursor binds more strongly once it has entered between the inhibitors, which is listed as a reaction.", "The bound precursor is partly or wholly an ion, with no bond to the face or the layer. Such ions repel, so this binding holds only for about one to a cell, and doesn't show that they would fill the sites. No hybrid checked that transfer of charge, which semilocal functionals tend to overstate."]}}}, "precursor_on_a_layer_with_one_molecule_missing": {"Ru(0001)": {"cell": "1.57 nm², with 170 atoms in the slab and its layer, 2×2 k-points and a cutoff of 540 eV", "doubts": ["Some of these results are doubtful; see the notes after them."], "not_searched": ["No further reaction was searched, since in the learned potential the precursor reacts freely with the face itself."], "whole_molecule": {"held_by": "bonding of its O to the face's Ru and bonding of its Ru to the face's Ru", "shortest_distances_Å": {"its O to the face's Ru": 1.91}, "height_of_its_Ru_above_the_undisturbed_layer's_highest_heavy_atom_Å": -1.6, "bader_charge_of_the_bound_molecule_e": -1.99, "binding_energy_eV": {"r²SCAN+rVV10": -4.26, "rev-vdW-DF2": -3.53, "optB88-vdW": -3.66, "spread": "0.73 eV (17%)"}, "vibrations": "estimated", "desorption": {"log10_prefactor_per_second_at_250_C": 17.7, "log10_rate_constant_per_second": {"r²SCAN+rVV10": [-32.9, -23.2, -16.6], "rev-vdW-DF2": [-24.2, -16.2, -10.7], "optB88-vdW": [-25.7, -17.4, -11.8], "spread": [8.7, 7.0, 5.9]}}}, "notes_on_the_results": {"doubts": ["The search met a form of the layer that lies 0.22 eV below the one that it was given, and its energies count from that.", "The search moved inhibitors by up to 2.1 Å across the face, and the energies include that. No barrier to those moves was calculated, so the layer may block more than this shows."]}}}, "comparison": {"about": "These are calculated steps on ideal slabs, and no forecast of whether or where a film grows, even where the methods agree. A rule that we built on such steps called 22 of 50 published cases of selective deposition rightly (44%), where always saying “no selectivity” gets 25. What follows comes from the same states as the rates above. The precursor's uptake is how often an empty site gains it for at least a second. Where the bound molecule stays that long, every collision is assumed to count, less any that a calculated saddle before that state turns back. Otherwise it's the collisions times the chance of its likeliest reaction that leaves its central atom there. It has a range where a product can fall back or carry that atom off, or where the whole molecule, if it ignored its neighbours, would fill most sites but leaves within a second, as the further step that uses that state up takes a second or no time. Where r²SCAN+rVV10 has a by-product leave within that second, its calculated exit is the further step, and gives no range. By our own criterion the inhibitor stays where a lone molecule takes the layer's form within 100 s at 100 Pa, and then can't return to the gas within a second. A form that loses an H to a metal, or an acidic one to a bare metallic nitride's N or a metal's adsorbed O (whose hop to the metal is assumed), stays instead unless it's over 0.2 eV uphill in free energy, with that H adsorbed or gone as H₂ at 0.1 Pa, and always where we lack the H's energy. The layer is then taken to be complete, unless heat removes one of its molecules, or takes one over the top of a scission on a metal (other than a β hydrogen's), within a second, which may only thin it, and the precursor then has no rate. Nor has it where a form that wouldn't last crosses such a top, or loses one of two fragments other than H, sooner than it returns to the gas. Otherwise, where no form stays the surface is taken to be clean, though a few molecules may still break there, and where only another form does, whose layer wasn't calculated, the precursor has no rate. A layer is full by our own cut-off on what a further molecule gains, and a missing molecule's site is as it was before the inhibitor came. Further bonds, cross-links and reactions of a molecule's leftover ligands are left out, and only a few sorts of loss were searched. A form that has given off a by-product is assumed not to return, though on a hydroxylated oxide it might, by taking a neighbouring OH's proton.", "the_inhibitor's_fate": {"Ru(0001)": {"note": "These leave out its decomposition, which has no calculated rate.", "r²SCAN+rVV10": ["stays unless it decomposes", "stays unless it decomposes", "stays unless it decomposes"], "rev-vdW-DF2": ["stays unless it decomposes", "stays unless it decomposes", "stays unless it decomposes"], "optB88-vdW": ["stays unless it decomposes", "stays unless it decomposes", "stays unless it decomposes"]}, "SiOCH": {"r²SCAN+rVV10": ["doesn't stay", "doesn't stay", "doesn't stay"], "rev-vdW-DF2": ["doesn't stay", "doesn't stay", "doesn't stay"], "optB88-vdW": ["doesn't stay", "doesn't stay", "doesn't stay"], "HSE06-D3(BJ)": ["doesn't stay", "doesn't stay", "doesn't stay"], "ωB97M-V": ["doesn't stay", "doesn't stay", "doesn't stay"]}}, "log10_of_the_precursor's_uptake_on_Ru(0001)_over_that_on_SiOCH": {"without the inhibitor": {"r²SCAN+rVV10": [13.2, 11.5, 10.2], "rev-vdW-DF2": [13.8, 11.9, 10.6], "optB88-vdW": [12.0, 10.5, 9.5], "spread": [1.8, 1.4, 1.1]}}, "at_250_C": {"the inhibitor": "By r²SCAN+rVV10, on Ru(0001) the inhibitor stays unless it decomposes, and on SiOCH it doesn't stay. On Ru(0001) no rate is given for the layer's loss by heat or H₂. The film's own surface is like Ru(0001), so in this model further doses of the inhibitor would fare on the film as they do there.", "without the inhibitor": "By r²SCAN+rVV10, on Ru(0001) the precursor binds by 4.8 eV and stays, and is assumed to be taken up at every collision, which is an upper limit, as any barrier on its way in is left out. On SiOCH the precursor is taken up by reacting (C–H* + RuO₄ → C–(RuO₄·H)*), at about 10^-7 s⁻¹. On SiOCH a reaction whose path wasn't found could be faster. Its calculated uptake is at least tenfold faster on Ru(0001) by all 3 methods."}}, "run_times": {"about": "Measured hours of all the calculations that this pair draws on, most of which other records share. A card is a GPU.", "programs": ["dft", "dft", "PET-MAD-S 1.6.0", "simple-dftd3 1.7"], "r²SCAN+rVV10": {"core_hours": 1216.59}, "rev-vdW-DF2": {"core_hours": 179.31}, "optB88-vdW": {"core_hours": 175.31}, "HSE06-D3(BJ)": {"core_hours": 0.08, "card_hours": 0.06}, "ωB97M-V": {"core_hours": 0.19, "card_hours": 0.12}, "searches, and other runs": {"core_hours": 317.34, "card_hours": 0.14}}}